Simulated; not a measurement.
{"formula": "Mn2PtI8", "space_group": "C2/m", "property": "electric field gradients and quadrupole couplings", "method": {"name": "r²SCAN+U+rVV10 (U = 1.7 eV on Mn)", "program": "dft", "known_error": "In our tests on 74 crystals, none a known magnet or with a U, 83 quadrupole couplings lay typically 10% from the measured ones, but small ones can be far off, and in four salts with nearly degenerate d orbitals Fe's Mössbauer splittings were mostly 1.6 to 3 times too large."}, "notes": ["The gradients are for atoms at rest. Vzz is the tensor's principal value of largest size. A coupling is the size of eQVzz/h, for the isotope's tabulated quadrupole moment Q (Stone, IAEA, INDC(NDS)-0833, 2021). A site's number counts its element's sites in the structure's order.", "Spin–orbit coupling is left out, which can move the gradients at and beside Pt and I. In our tests it moved some heavy elements' by next to nothing, and Bi's in Bi₂Se₃ by over half.", "The gradients are those of the magnetic state, whose order, uneven filling of the orbitals or slight distortion can give a site a gradient or an asymmetry that the structure's symmetry forbids. Where it makes a site's atoms differ, the largest is given. An NQR line leaves out the hyperfine field of that order, which would split it.", "The remaining notes are on the crystal's structure and ground state.", "In our tests on five chlorides and bromides, the gap in r²SCAN with a U was up to 1.5 eV too narrow.", "With spin–orbit coupling a gap in r²SCAN+U+rVV10 is usually too narrow, so it needn't be nearer the real one than the gap without.", "r²SCAN+U+rVV10 can choose the wrong magnetic order, or give one to a crystal that really has none."], "caution": "The crystal's structure or ground state is in some doubt; see the notes after the results.", "values": {"sites": {"Mn": {"Vzz_1e21_V_per_m2": 3.02, "asymmetry": 0.71, "isotope": "55Mn", "quadrupole_coupling_size_MHz": 24.1, "highest_NQR_line_MHz": 6.69}, "Pt": {"Vzz_1e21_V_per_m2": null}, "I1": {"Vzz_1e21_V_per_m2": 72.5, "asymmetry": 0.61, "Vzz_axis": "towards a neighbouring Pt", "isotope": "127I", "quadrupole_coupling_size_MHz": 1206, "highest_NQR_line_MHz": 340}, "I2": {"Vzz_1e21_V_per_m2": 17.7, "asymmetry": 0.52, "Vzz_axis": "towards a neighbouring Mn", "isotope": "127I", "quadrupole_coupling_size_MHz": 294, "highest_NQR_line_MHz": 84.2}, "I3": {"Vzz_1e21_V_per_m2": 69.4, "asymmetry": 0.6, "Vzz_axis": "towards a neighbouring Pt", "isotope": "127I", "quadrupole_coupling_size_MHz": 1154, "highest_NQR_line_MHz": 326}}}, "structure": {"cell": {"a": 14.56, "b": 8.005, "c": 7.1, "beta": 92.24}, "sites": [["Mn", "4i", 0.1554, 0, 0.4563], ["Pt", "2a", 0, 0, 0], ["I", "4i", 0.1656, 0, 0.8419], ["I", "4i", 0.3328, 0, 0.3851], ["I", "8j", 0.0642, 0.2395, 0.2399]], "relaxed_in": "r²SCAN+U+rVV10 (U = 1.7 eV on Mn)", "starting_structure": "a calculated one from the Alexandria database"}, "ground_state": {"method": "r²SCAN+U+rVV10", "program": "dft", "energy_above_hull_meV_per_atom": 66, "magnetic_order": "antiferromagnetic"}, "notes_on_the_results": {"notes": ["In 10²¹ V/m², Vzz comes out as +4.55 (asymmetry 0.01) at Pt. That isn't given as a value, since it's what is left of large parts that cancel, on which our codes have disagreed.", "By Löwdin's projections, I1's p orbital along the axis of Vzz holds 1.44 electrons, and the two across it 1.90 each on average; I2's p orbital along the axis of Vzz holds 1.76 electrons, and the two across it 1.88 each on average; I3's p orbital along the axis of Vzz holds 1.45 electrons, and the two across it 1.89 each on average. These counts move charge from anions to cations, so they compare only between sites with like neighbours, and to about 0.03 electron. In our tests such counts followed large changes of a gradient, but not always those of about 10%.", "The remaining notes are on the crystal's structure and ground state.", "The ground state's band edges weren't searched for again with spin–orbit coupling, so its gap with that may be too wide."]}, "run_times": {"this_property": ["r²SCAN+U+rVV10 single point with electric field gradients (22 atoms, 72 k-points, spin-polarised): 57 s on 16 vCPUs (AMD EPYC).", "r²SCAN+U+rVV10 single point (22 atoms, 72 k-points, spin-polarised): 4.2 min on 16 vCPUs (Intel Xeon).", "Together these used 82 vCPU-minutes."]}}